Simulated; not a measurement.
{"formula": "Bi2NiMnO6", "space_group": "P2_1/c", "property": "surface energy and band edges", "of": {"face": "(1 0 -1)", "termination": "half a plane of O, with half a plane of O at 0.55 Å, O at 1.13 Å, Bi2NiMn at 1.59 Å, O at 2.04 Å, 2 O at 2.65 Å, 2 O at 3.20 Å and O at 3.81 Å beneath it as cut"}, "method": {"name": "r²SCAN+U (U = 2.4 eV on Ni and 1.7 eV on Mn) on a slab, with HSE06 for the band edges that are marked so", "program": "dft", "known_error": "Magnets with a gap are untested, and on ten faces of other crystals ionisation energies were on average 0.8 eV too low in r²SCAN and 0.4 eV off in HSE06, and up to 1.7 and 1.1 too low. No slab in those tests had a U."}, "notes": ["The slab was started in the crystal's magnetic order, and no other was tried at the face.", "The moments are sizes, for each element's outermost atoms, however deep those lie. Each is within a sphere whose radius is about 0.4 of its atom's shortest bond, so a change in that bond at the face changes the value by that alone.", "The cut isn't flat, but goes round some atoms.", "The cut breaks 18.5 Bi–O (2.31 to 2.53 Å) and 9.2 Ni–O (2.08 to 2.09 Å) bonds per nm², for the two new faces together.", "With a U, the d or f electrons at a face may have several states, and no other was sought.", "The slab is bare and stoichiometric. A learned potential (PET-OMat) chose its cut and starting positions, from which r²SCAN+U relaxed it, with its middle held. A reconstruction may have been missed.", "The remaining notes are on the crystal's structure and ground state.", "In our tests on oxides, the gap in r²SCAN with a U missed measured ones by 0.5 eV on average, and was about as often too wide as too narrow.", "r²SCAN+U can choose the wrong magnetic order, or give one to a crystal that really has none."], "caution": "Some of these results are doubtful; see the notes after them.", "structure": {"cell": {"a": 5.359, "b": 5.624, "c": 9.371, "beta": 124.77}, "sites": [["Bi", "4e", 0.235, 0.0554, 0.7425], ["Ni", "2a", 0, 0, 0], ["Mn", "2d", 0.5, 0, 0.5], ["O", "4e", 0.1702, 0.1888, 0.4662], ["O", "4e", 0.2586, 0.7198, 0.4525], ["O", "4e", 0.3442, 0.0291, 0.2589]], "relaxed_in": "r²SCAN+U (U = 2.4 eV on Ni and 1.7 eV on Mn)", "starting_structure": "a calculated one from the Materials Project", "slab": {"atoms": 60, "thickness_A": 16.1, "surface_cell": {"a": 5.62, "b": 7.7, "gamma": 90.0}}}, "values": {"surface_energy_J_per_m2": 0.94, "ionisation_energy_eV": 5.28, "electron_affinity_eV": 4.18, "ionisation_energy_hse06_eV": 5.72, "electron_affinity_hse06_eV": 3.79, "gap_at_face_eV": 1.1, "tensile_surface_stress_averaged_over_directions_N_per_m": 1.3, "outer_atoms_move_out_from_slab_middle_A": {"O": -0.2}, "moment_within_spheres_of_topmost_atoms_μB": {"Ni": 1.57, "Mn": 2.59}, "their_moment_within_spheres_in_the_crystal_μB": {"Ni": 1.66, "Mn": 2.73}}, "ground_state": {"method": "r²SCAN+U", "program": "dft", "energy_above_hull_meV_per_atom": 19, "magnetic_order": "ferromagnetic"}, "notes_on_the_results": {"notes": ["Relaxing moves Bi atoms by up to 1.2 Å, so the values are of a face that has rearranged, and may no longer end as it was cut.", "The values leave out spin–orbit coupling, which takes the crystal's gap from 1.10 to 1.01 eV, and can move both band edges."]}, "run_times": {"this_property": ["The learned potential PET-OMat, first guess at the structure, which DFT may not use (20 atoms): 7 s on 4 vCPUs (AMD EPYC).", "The learned potential PET-OMat, screening and relaxations of candidate slabs, 4 runs (at most 96 atoms): from 1.7 min (1 face) to 7.4 min (14 faces) on 16 vCPUs (AMD EPYC), summing to 14 min.", "r²SCAN+U relaxation in a fixed cell, 8 runs (spin-polarised, cell with vacuum): from 44 s (40 atoms, 9 k-points, 7 steps) to 2.2 min (60 atoms, 15 k-points, 6 steps) on 16 vCPUs (AMD EPYC), summing to 10 min.", "r²SCAN+U single point, 22 runs (spin-polarised): from 8 s (20 atoms, 60 k-points) to 9.7 min (60 atoms, 110 k-points, cell with vacuum) on 16 vCPUs (AMD EPYC), summing to 31 min.", "r²SCAN+U single point (120 atoms, 55 k-points, spin-polarised, cell with vacuum): 16 min on 32 vCPUs (AMD EPYC).", "r²SCAN+U single point with band energies, 4 runs (60 atoms, spin-polarised, cell with vacuum): from 2.5 min (16 k-points, bands at 28 k-points) to 3.9 min (24 k-points, bands at 29 k-points) on 16 vCPUs (AMD EPYC), summing to 12 min.", "r²SCAN+U single point with band energies (20 atoms, 36 k-points, bands at 1 k-point, spin-polarised): 21 s on 4 vCPUs (AMD EPYC).", "HSE06 single point with band energies (20 atoms, 36 k-points, bands at 5 k-points, spin-polarised): 60 s on 16 vCPUs (AMD EPYC).", "HSE06 single point, 4 runs (40 atoms, spin-polarised, cell with vacuum): from 2.8 min (6 k-points) to 4.0 min (9 k-points) on 16 vCPUs (AMD EPYC), summing to 14 min.", "Together these used 30 vCPU-hours.", "These runs were for 6 cuts of its faces together."]}}